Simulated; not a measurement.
{"formula": "YAgBr4", "space_group": "C2/m", "property": "effective masses", "method": {"name": "r²SCAN+rVV10 without spin–orbit coupling or phonons, as the bare bands' conductivity masses, averaged over each edge's carriers at 300 K", "program": "The DFT code and BoltzTraP2 26.3.1", "known_error": "In our tests against HSE06 with spin–orbit coupling, r²SCAN's mean masses were 8% off for the electrons of 12 semiconductors and 13% off for the holes of nine, which were mostly too light."}, "notes": ["The layers lie in the bc plane.", "A carrier's mass is the harmonic mean over directions.", "The distance to the next band is the least at one k-point, among the states within 0.1 eV of the edge.", "Values are capped at 50 mₑ. A heavier mass is only rough, and the interpolation's noise can make it far too light.", "Coordinates of k are in the reciprocal axes of the conventional cell.", "The remaining notes are on the crystal's structure and ground state.", "r²SCAN+rVV10 puts Cu's and Ag's filled d levels too high, so such a compound's gap is typically 1 to 2 eV too narrow, and can close."], "structure": {"cell": {"a": 14.251, "b": 4.104, "c": 7.029, "beta": 118.2}, "sites": [["Ag", "2a", 0, 0, 0], ["Y", "2d", 0, 0.5, 0.5], ["Br", "4i", 0.1328, 0, 0.4846], ["Br", "4i", 0.3795, 0, 0.0559]], "relaxed_in": "r²SCAN+rVV10", "starting_structure": "a calculated one from the Alexandria database"}, "values": {"electron_mass_mₑ": 1.1, "electron_masses_by_direction_mₑ": {"along b": 0.41, "along a": 3.6, "normal to the ab plane": "over 50"}, "electron_mass_within_layers_mₑ": 0.79, "electron_density_of_states_mass_mₑ": 3.7, "effective_density_of_conduction_states_at_300_K_per_cm3": 1.8e+20, "conduction_bottom_at": "zone-boundary point k = (1, 0, 0)", "distance_to_the_next_conduction_band_eV": 0.82, "hole_mass_mₑ": 1.2, "hole_masses_by_direction_mₑ": {"along b": 0.58, "at 4° from [10−1]": 2.0, "at 23° from the normal to the ab plane": 5.0}, "hole_mass_within_layers_mₑ": 0.95, "hole_density_of_states_mass_mₑ": 1.6, "effective_density_of_valence_states_at_300_K_per_cm3": 5.1e+19, "valence_top_at": "zone-boundary point k = (1, 0, −0.5)", "distance_to_the_next_valence_band_eV": 0.54}, "ground_state": {"method": "r²SCAN+rVV10", "program": "dft", "energy_above_hull_meV_per_atom": 24, "magnetic_order": "none"}, "notes_on_the_results": {"notes": ["The conduction band comes within 0.02 eV of its bottom at the zone-boundary point k = (1, 0, −0.5) too.", "Electrons, whose edge lies at the zone-boundary point k = (1, 0, 0): 0.41 mₑ along b, 3.57 along a and 1800 normal to the ab plane, with a harmonic mean of 1.10. Within the layers the mass runs from 0.41 mₑ along b to 15.8 along c, with a harmonic mean of 0.79. Their band comes within 0.02 eV of that edge at the zone-boundary point k = (1, 0, −0.5), where the gap counts as direct. Their density-of-states mass, with all bands and valleys, is 3.67 mₑ. At the edge's own wavevector, the next band lies 1.16 eV higher. Among the states within 0.1 eV of the edge, that vertical distance falls to about 0.82 eV."]}, "run_times": {"this_property": ["r²SCAN+rVV10 single point with band energies (6 atoms, 48 k-points, bands at 85 k-points): 18 s on 4 vCPUs (Intel Xeon).", "r²SCAN+rVV10 single point with band energies, 4 runs (6 atoms, 48 k-points): from 7 s (bands at 256 k-points) to 10 s (bands at 320 k-points) on 16 vCPUs (Intel Xeon), summing to 34 s.", "BoltzTraP2, band interpolation and Boltzmann transport (6 atoms, 2 bands, 592 irreducible k-points): 7 s on 4 vCPUs (AMD EPYC).", "Together these used 11 vCPU-minutes."]}}